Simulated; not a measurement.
{"formula": "IrPSe", "space_group": "Pca2_1", "property": "lattice thermal conductivity", "of": {"temperature_K": 300}, "method": {"name": "the phonons' Boltzmann equation with three-phonon, four-phonon and isotope scattering, and wave-like tunnelling between branches, on forces from r²SCAN", "program": "The DFT code, phono3py 4.13 and FourPhonon 1.3, with our own scripts for the force constants", "known_error": "In our test of r²SCAN near 300 K on 44 crystals that are bonded in three dimensions, it lay typically 13% above single crystals' measured values and 50% above polycrystals', and one in ten was off by a factor of 2."}, "notes": ["The conductivity is a mean over directions, for the perfect lattice as it is at 0 K, whether or not that survives to this temperature.", "The force constants were fitted to the forces in 118 randomly displaced supercells, with Born charges found by perturbation theory with r²SCAN.", "The strongest bonds set the cubic forces' share, which says little of a loosely held atom.", "The carriers' medians are weighted by the heat that each mode carries, and that of the free path needn't be the product of the other two. These medians follow whichever modes still carry the heat, so more scattering can raise them.", "Branches are counted from the lowest at each wavevector.", "The phonons' mesh has 729 wavevectors, and a listed mode's share of the heat is that of all its equivalent wavevectors together. The modes nearest Γ also stand for the longer waves that the mesh misses, so their shares, and those of the lowest frequencies, depend on the mesh.", "The grains' walls are taken to scatter every phonon. The values by axis within one grain include tunnelling.", "The crystal is taken as perfectly ordered, and any mixing of its elements on one kind of site, as in a solid solution, would usually lower the conductivity, and greatly if their masses differ widely.", "Wavevectors q are in the reciprocal axes of the conventional cell.", "The values leave out spin–orbit coupling.", "The remaining notes are on the crystal's structure and ground state.", "The gap in r²SCAN is typically 20 to 30% too narrow, by our tests."], "values": {"conductivity_W_per_m_K": 32, "conductivity_by_axis_W_per_m_K": {"a": 34, "b": 27, "c": 35}, "isotopically_pure_conductivity_W_per_m_K": 33, "conductivity_in_100_nm_grains_W_per_m_K": 14, "conductivity_by_axis_within_one_100_nm_grain_W_per_m_K": {"a": 15, "b": 12, "c": 15}, "frequency_below_which_heat_is_carried_in_100_nm_grains_cm-1": {"50%": 101, "90%": 159}, "percent_of_heat_by_the_lowest_three_branches_in_100_nm_grains": 65, "lattice_thermal_diffusivity_mm2_per_s": 15, "isochoric_heat_capacity_MJ_per_m3_K": 2.18, "heat_carriers": {"median_free_path_nm": 140, "median_speed_km_per_s": 3.1, "median_lifetime_ps": 43, "percent_of_heat_capacity_that_carries_half_the_heat": 2.3}, "frequency_below_which_heat_is_carried_cm-1": {"50%": 84, "90%": 141}, "percent_of_heat_by_frequency_cm-1": {"0 to 40": 11, "40 to 60": 19, "60 to 80": 15, "80 to 100": 21, "100 to 120": 16, "120 to 140": 8, "140 to 160": 6, "over 160": 5}, "percent_of_heat_by_branch": {"1": 30, "2": 25, "3": 24, "4": 7, "5": 3, "6": 1, "7 to 36": 10}, "modes_that_carry_the_most_heat": [{"branch": 3, "at": "q = (1/9, 1/9, 1/9)", "equivalent_wavevectors": 8, "frequency_cm-1": 60, "speed_km_per_s": 5.2, "lifetime_ps": 63, "percent_of_heat": 1.8}, {"branch": 3, "at": "q = (1/9, 0, 1/9)", "equivalent_wavevectors": 4, "frequency_cm-1": 52, "speed_km_per_s": 5.5, "lifetime_ps": 99, "percent_of_heat": 1.7}, {"branch": 3, "at": "q = (0, 0, 1/9)", "equivalent_wavevectors": 2, "frequency_cm-1": 41, "speed_km_per_s": 6.2, "lifetime_ps": 120, "percent_of_heat": 1.6}, {"branch": 3, "at": "q = (1/9, 1/9, 0)", "equivalent_wavevectors": 4, "frequency_cm-1": 51, "speed_km_per_s": 5.5, "lifetime_ps": 86, "percent_of_heat": 1.5}, {"branch": 3, "at": "q = (1/9, 0, 0)", "equivalent_wavevectors": 2, "frequency_cm-1": 40, "speed_km_per_s": 6.1, "lifetime_ps": 120, "percent_of_heat": 1.4}, {"branch": 3, "at": "q = (0, 1/9, 1/9)", "equivalent_wavevectors": 4, "frequency_cm-1": 51, "speed_km_per_s": 5.5, "lifetime_ps": 75, "percent_of_heat": 1.3}, {"branch": 3, "at": "q = (0, 1/9, 0)", "equivalent_wavevectors": 2, "frequency_cm-1": 38, "speed_km_per_s": 5.9, "lifetime_ps": 100, "percent_of_heat": 1.2}, {"branch": 2, "at": "q = (1/9, 1/9, 1/9)", "equivalent_wavevectors": 8, "frequency_cm-1": 41, "speed_km_per_s": 3.7, "lifetime_ps": 81, "percent_of_heat": 1.1}], "heat_capacity_weighted_anharmonic_linewidth_percent_of_frequency": 0.2, "cubic_forces_at_classical_thermal_displacements_percent_of_harmonic": 9, "four_phonon_percent_of_heat_carrying_phonons_scattering": 2, "tunnelling_percent_of_conductivity": 0}, "structure": {"cell": {"a": 5.826, "b": 5.873, "c": 5.805}, "sites": [["Ir", "4a", 0.0155, 0.2309, 0], ["P", "4a", 0.1163, 0.1258, 0.3775], ["Se", "4a", 0.1135, 0.6405, 0.1059]], "relaxed_in": "r²SCAN", "starting_structure": "a calculated one from the Open Quantum Materials Database"}, "ground_state": {"method": "r²SCAN", "program": "dft", "energy_above_hull_meV_per_atom": 0, "magnetic_order": "none"}, "notes_on_the_results": {"notes": ["The conductivity would be 3% higher without four-phonon scattering, and 1% lower in the relaxation-time approximation.", "Our own correction for the longest sound waves, which phono3py's mesh samples poorly, gives 8% of the conductivity.", "By the fitted force constants, the lowest optical mode at Γ is 131 cm⁻¹, with 80% of its kinetic energy on Ir and 15% on Se; and the lowest mode of the waves that double the cell, at q = (0, 1/2, 0), is 81 cm⁻¹, moving the atoms mostly along c, with 71% of its kinetic energy on Ir, 17% on Se and 12% on P. A mode can be low because its atoms are heavy, so these shares needn't show which atom is held most loosely.", "A separate calculation of its harmonic spectrum, by frozen waves, found no imaginary mode at its own wavevectors."]}, "run_times": {"this_property": ["Drawing of randomly displaced supercells: 1 s on 4 vCPUs (AMD EPYC).", "r²SCAN single point, 80 runs: from 10 s (48 atoms, 2×2×2 k-mesh) to 26 s (60 atoms, 16 k-points) on 16 vCPUs (AMD EPYC), summing to 19 min.", "r²SCAN single point, 42 runs: from 17 s (36 atoms, 2×2×2 k-mesh) to 42 s (60 atoms, 4 k-points) on 4 vCPUs (AMD EPYC), summing to 20 min.", "r²SCAN DFPT permittivity and Born charges with their ground state (12 atoms, 96 k-points, further k-points of its own for the field's response): 32 s on 16 vCPUs (AMD EPYC).", "phono3py and FourPhonon, phonon Boltzmann transport with three-phonon scattering and randomly sampled four-phonon processes, after a fit of force constants to given forces (12 atoms, 729 three-phonon q-points): 3.9 min on 16 vCPUs (AMD EPYC).", "Together these used 7.7 vCPU-hours."]}}